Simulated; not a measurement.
{"material": "amorphous Zr₀.₉Y₀.₁O₁.₉₅ on Si", "family": "amorphous insulators on silicon, germanium and other cubic channels", "design": {"channel": "Si", "host": "Zr", "guest": "Y", "share": 0.1, "nitrogen": 0}, "what": "one cell of amorphous Zr₀.₉Y₀.₁O₁.₉₅", "formula": "Y4Zr31O68", "method": "Quenched from the melt with the learned potential PET-MAD, which also gave the vibrations, and relaxed with its cell in r²SCAN (our DFT code). The gap with vibrations is from one snapshot, so its difference from the gap at rest is noisy. A gap is at Γ. It passes over one filled level for every 20 anions, and up to as many empty ones that are spread over fewer than ten atoms. The optical permittivity is from r²SCAN in VASP.", "check_against_measurements": {"summary": "This method failed its check, against internal photoemission from one group on 12 channels and photoemission from seven groups on silicon. Between channels, a change in the insulator's conduction edge over the channel's valence edge was 0.68 eV off (root mean square), where 0.5 was allowed and predicting no change gives 0.70. A change of insulator was 0.69 eV off for electrons, against 0.64, and 0.87 for holes, against 0.92. Without silica, both were about twice as far off as predicting no change. Against internal photoemission, the conduction edges of insulators other than silica lay 0.5 eV too low on silicon, on average, and 0.5 eV too high on germanium. Barriers for holes were 0.7 eV too high on average, and Al₂O₃'s and HfO₂'s on silicon 0.9 to 2.3 eV too high. Nine of the alloy channels weren't compared, SiGe among them. The channel's gap, which the barrier for electrons subtracts, is unchecked, as are the density, the permittivity and the bonds.", "properties": {}}, "caveats": ["By our own rule, a cell is partly crystallised if its cations' strongest Bragg peak is over half a perfect crystal's. Glassy ones have 0.15 to 0.4 of it, and some lie between.", "The hybrid's gaps of these glasses can miss those of real films by about 2 eV either way. Silica's is 9.9 eV against a measured 8.9 (Afanas'ev and Stesmans, 2000)."], "quench_ps": 14.1, "partly_crystallised": false, "density_g_cm3": 5.367, "optical_permittivity_zz": 4.536, "gap_ev": {"r2scan": 4.257, "hse06": 5.317, "dielectric_dependent_pbe0": 5.805, "dielectric_dependent_pbe0_with_vibrations": 5.399}, "cations": {"Y": {"anions_around": 7.0, "median_bond_angstrom": 2.312}, "Zr": {"anions_around": 6.839, "median_bond_angstrom": 2.135}}, "largest_force_left_ev_angstrom": 0.022, "structure_from_learned_potential": {"lattice_angstrom": [[10.988, 0.0, 0.0], [0.0, 10.988, 0.0], [0.0, 0.0, 10.988]], "sites_fractional": [["O", 0.1529, 0.5559, 0.3699], ["Zr", 0.7061, 0.0576, 0.4251], ["Zr", 0.1081, 0.26, 0.0582], ["O", 0.4524, 0.0858, 0.7287], ["Zr", 0.8106, 0.0347, 0.8889], ["O", 0.2359, 0.1743, 0.7851], ["O", 0.5502, 0.1482, 0.503], ["Zr", 0.5137, 0.5124, 0.6914], ["O", 0.3436, 0.4374, 0.5663], ["O", 0.6184, 0.7114, 0.7038], ["Zr", 0.4096, 0.853, 0.2929], ["O", 0.1065, 0.3593, 0.4818], ["O", 0.9891, 0.0038, 0.8497], ["O", 0.7398, 0.6783, 0.4892], ["Zr", 0.0296, 0.5426, 0.5435], ["Zr", 0.2619, 0.8416, 0.9897], ["O", 0.3066, 0.919, 0.1512], ["O", 0.3771, 0.2462, 0.3057], ["Zr", 0.4721, 0.3307, 0.4667], ["O", 0.854, 0.1663, 0.3643], ["O", 0.7732, 0.9534, 0.2656], ["Zr", 0.8634, 0.788, 0.5921], ["O", 0.3216, 0.2119, 0.5412], ["O", 0.7008, 0.5645, 0.0003], ["O", 0.7257, 0.9031, 0.5389], ["O", 0.3192, 0.0061, 0.3635], ["O", 0.6527, 0.9962, 0.8082], ["O", 0.1656, 0.8463, 0.8047], ["O", 0.3876, 0.9694, 0.9203], ["O", 0.73, 0.1286, 0.0346], ["Zr", 0.5042, 0.8809, 0.8058], ["Zr", 0.3382, 0.6014, 0.4527], ["Zr", 0.3815, 0.1596, 0.9145], ["O", 0.7748, 0.2121, 0.8119], ["O", 0.4656, 0.5258, 0.0956], ["O", 0.2322, 0.9594, 0.5879], ["O", 0.8906, 0.4003, 0.9641], ["Zr", 0.3992, 0.0376, 0.5357], ["O", 0.5443, 0.2574, 0.8825], ["Zr", 0.2071, 0.3707, 0.3186], ["O", 0.9993, 0.9175, 0.5967], ["O", 0.7092, 0.5992, 0.2281], ["O", 0.4857, 0.6982, 0.3736], ["O", 0.0743, 0.845, 0.0398], ["O", 0.4123, 0.6609, 0.6152], ["Zr", 0.6157, 0.1696, 0.7025], ["Y", 0.9511, 0.9553, 0.168], ["O", 0.6066, 0.7674, 0.9392], ["O", 0.1363, 0.6307, 0.8863], ["Zr", 0.6483, 0.9972, 0.1359], ["Zr", 0.5818, 0.6576, 0.1039], ["O", 0.9447, 0.6392, 0.6919], ["Zr", 0.8514, 0.5255, 0.1097], ["Zr", 0.581, 0.7706, 0.5225], ["O", 0.5425, 0.8362, 0.1605], ["Zr", 0.8052, 0.2342, 0.1967], ["O", 0.1554, 0.4971, 0.6895], ["O", 0.6751, 0.4913, 0.7895], ["Zr", 0.2036, 0.3093, 0.6441], ["Zr", 0.7312, 0.671, 0.8467], ["O", 0.1297, 0.3747, 0.9112], ["O", 0.1854, 0.6902, 0.5712], ["O", 0.9824, 0.715, 0.4669], ["O", 0.3722, 0.7471, 0.8695], ["Zr", 0.7158, 0.515, 0.3962], ["Zr", 0.1242, 0.691, 0.2335], ["O", 0.8377, 0.8264, 0.788], ["O", 0.0706, 0.8644, 0.2998], ["Y", 0.5033, 0.326, 0.1655], ["O", 0.1535, 0.209, 0.2392], ["Zr", 0.2589, 0.659, 0.7417], ["Zr", 0.3057, 0.1045, 0.1998], ["O", 0.534, 0.9307, 0.409], ["Y", 0.9139, 0.264, 0.5358], ["Zr", 0.0061, 0.4879, 0.8313], ["Zr", 0.126, 0.8458, 0.479], ["O", 0.6889, 0.3527, 0.0974], ["O", 0.8703, 0.4607, 0.4739], ["O", 0.7621, 0.1436, 0.5843], ["O", 0.3717, 0.5145, 0.8104], ["Zr", 0.1214, 0.0319, 0.7216], ["O", 0.3368, 0.306, 0.0351], ["O", 0.5628, 0.5161, 0.5078], ["Zr", 0.7077, 0.3491, 0.9141], ["O", 0.2651, 0.7581, 0.3643], ["O", 0.2575, 0.6853, 0.1066], ["O", 0.3726, 0.4613, 0.3355], ["O", 0.9053, 0.635, 0.9293], ["Y", 0.2842, 0.5017, 0.9995], ["O", 0.882, 0.3955, 0.2323], ["O", 0.9638, 0.6495, 0.1756], ["O", 0.0677, 0.1717, 0.6224], ["O", 0.5465, 0.332, 0.6471], ["O", 0.9549, 0.1573, 0.1052], ["O", 0.1523, 0.4288, 0.1519], ["O", 0.8112, 0.9127, 0.0291], ["Zr", 0.0017, 0.7911, 0.88], ["O", 0.6409, 0.1388, 0.2564], ["O", 0.9589, 0.3945, 0.6849], ["O", 0.4658, 0.1138, 0.0994], ["O", 0.4686, 0.8843, 0.627], ["O", 0.6172, 0.3628, 0.3448], ["O", 0.2111, 0.1092, 0.0278]]}, "structure_after_r2scan": {"lattice_angstrom": [[11.053, -0.055, 0.18], [-0.055, 10.885, 0.052], [0.18, 0.052, 10.988]], "sites_fractional": [["O", 0.1549, 0.5501, 0.3741], ["Zr", 0.7065, 0.0552, 0.4232], ["Zr", 0.1156, 0.2585, 0.0638], ["O", 0.4479, 0.0884, 0.7275], ["Zr", 0.8084, 0.0346, 0.8787], ["O", 0.2335, 0.1777, 0.7897], ["O", 0.5533, 0.1482, 0.5025], ["Zr", 0.5176, 0.5128, 0.6905], ["O", 0.3466, 0.4372, 0.5687], ["O", 0.6196, 0.6999, 0.6993], ["Zr", 0.412, 0.8528, 0.2934], ["O", 0.1095, 0.3545, 0.4858], ["O", 0.9876, 0.0025, 0.8463], ["O", 0.7483, 0.6761, 0.4793], ["Zr", 0.0319, 0.5385, 0.545], ["Zr", 0.2545, 0.8437, 0.9935], ["O", 0.3078, 0.9141, 0.1537], ["O", 0.3771, 0.2416, 0.3074], ["Zr", 0.4733, 0.3299, 0.4678], ["O", 0.8491, 0.1755, 0.3674], ["O", 0.775, 0.9591, 0.2608], ["Zr", 0.8677, 0.7855, 0.585], ["O", 0.326, 0.2097, 0.5447], ["O", 0.6966, 0.5701, 0.0003], ["O", 0.7303, 0.8969, 0.5303], ["O", 0.3177, 0.0008, 0.3684], ["O", 0.6454, 0.9983, 0.814], ["O", 0.167, 0.8472, 0.8023], ["O", 0.3867, 0.9679, 0.9215], ["O", 0.7356, 0.1414, 0.0252], ["Zr", 0.5032, 0.8754, 0.8093], ["Zr", 0.3379, 0.6002, 0.4522], ["Zr", 0.3819, 0.1578, 0.9143], ["O", 0.7767, 0.2117, 0.8014], ["O", 0.4583, 0.5315, 0.0961], ["O", 0.2391, 0.9563, 0.592], ["O", 0.8848, 0.4018, 0.9673], ["Zr", 0.4046, 0.0336, 0.5374], ["O", 0.5442, 0.2545, 0.8792], ["Zr", 0.2095, 0.3643, 0.3226], ["O", 0.0037, 0.9151, 0.5944], ["O", 0.7033, 0.6059, 0.2265], ["O", 0.4843, 0.6968, 0.3687], ["O", 0.0674, 0.8503, 0.033], ["O", 0.4131, 0.6624, 0.6117], ["Zr", 0.6132, 0.1692, 0.7005], ["Y", 0.9528, 0.9603, 0.1658], ["O", 0.6037, 0.7664, 0.9333], ["O", 0.1312, 0.6317, 0.8836], ["Zr", 0.6519, 0.0033, 0.1302], ["Zr", 0.5779, 0.6623, 0.1042], ["O", 0.9409, 0.6368, 0.6892], ["Zr", 0.8431, 0.5344, 0.1062], ["Zr", 0.5849, 0.7607, 0.5178], ["O", 0.5452, 0.8431, 0.1575], ["Zr", 0.8007, 0.2422, 0.2005], ["O", 0.1567, 0.4971, 0.6907], ["O", 0.6746, 0.4851, 0.7932], ["Zr", 0.2052, 0.3095, 0.6456], ["Zr", 0.7309, 0.6667, 0.8416], ["O", 0.1268, 0.3791, 0.9198], ["O", 0.188, 0.6937, 0.5719], ["O", 0.9936, 0.713, 0.4598], ["O", 0.3652, 0.7449, 0.8741], ["Zr", 0.7278, 0.5095, 0.3899], ["Zr", 0.1145, 0.689, 0.2444], ["O", 0.8354, 0.8273, 0.7829], ["O", 0.0724, 0.8714, 0.2972], ["Y", 0.4971, 0.3341, 0.1675], ["O", 0.1557, 0.2016, 0.2454], ["Zr", 0.2586, 0.66, 0.7397], ["Zr", 0.3071, 0.1001, 0.202], ["O", 0.5354, 0.9291, 0.4075], ["Y", 0.914, 0.2581, 0.5464], ["Zr", 0.0059, 0.4868, 0.8345], ["Zr", 0.1344, 0.8525, 0.4756], ["O", 0.6821, 0.3564, 0.0985], ["O", 0.8748, 0.4562, 0.4825], ["O", 0.7606, 0.1324, 0.586], ["O", 0.3712, 0.5148, 0.809], ["Zr", 0.1275, 0.0318, 0.7243], ["O", 0.3318, 0.3049, 0.037], ["O", 0.5698, 0.5245, 0.5058], ["Zr", 0.7093, 0.3394, 0.9164], ["O", 0.2642, 0.7548, 0.3606], ["O", 0.2405, 0.6845, 0.1071], ["O", 0.3754, 0.4581, 0.3369], ["O", 0.9017, 0.6375, 0.9282], ["Y", 0.2806, 0.5065, 0.9995], ["O", 0.858, 0.4124, 0.2444], ["O", 0.9599, 0.6514, 0.1755], ["O", 0.0718, 0.1672, 0.6226], ["O", 0.552, 0.3339, 0.6421], ["O", 0.9561, 0.1671, 0.1148], ["O", 0.1529, 0.4245, 0.1594], ["O", 0.8067, 0.9212, 0.0271], ["Zr", 0.9999, 0.7936, 0.875], ["O", 0.6425, 0.141, 0.2536], ["O", 0.9653, 0.3886, 0.6907], ["O", 0.4671, 0.1156, 0.0982], ["O", 0.483, 0.8845, 0.6287], ["O", 0.6172, 0.363, 0.3445], ["O", 0.213, 0.1015, 0.0319]]}, "run_times": ["r²SCAN and HSE06 on the channel's crystal in our DFT code (8 atoms): 26 s on 16 vCPUs (Intel Xeon).", "melt, quench and vibrations of the glass with PET-MAD, 6 runs (103 atoms): 875 to 2,463 s each on 4 vCPUs (AMD EPYC, Intel Xeon).", "r²SCAN relaxation of the glass in our DFT code, 6 runs (103 atoms): 186 to 377 s each on 16 vCPUs (AMD EPYC).", "levels of the glass in our DFT code, once with HSE06 and twice with dielectric-dependent PBE0, 6 runs (103 atoms): 260 to 349 s each on 16 vCPUs (AMD EPYC, Intel Xeon).", "melt and quench of the insulator on the channel with PET-MAD, 10 runs (216 atoms): 528 to 1,448 s each on 16 vCPUs (AMD EPYC, Intel Xeon).", "r²SCAN relaxation of the stack in our DFT code, 10 runs (216 atoms): 92 to 184 s each on 16 vCPUs (AMD EPYC, Intel Xeon)."]}